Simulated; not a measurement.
{"step": "CH2CCHCCH* → CH2CCHCC* + H*", "face": "NiAl(100)", "about": "Part of a network of reactions for the thermal atomic layer deposition of NiAl on itself. The slab was cut from the crystal at rev-vdW-DF2's lattice (a = 2.881 Å), and is 8.6 Å thick, with its lowest 57% of atoms held and Al outermost. In rev-vdW-DF2 its surface energy is 26% above that of the lowest face that was tried, (110), at chemical potentials midway between those of the film's equilibria with its two neighbouring solids. In rev-vdW-DF2's tests of this slab with Cl, CO and an adatom, a finer k-mesh than the energies' moved an energy of adsorption by up to 0.02 eV (1.4%), a wider cell (where the site was the same) by 0.007 eV (0.4%), and more held layers by 0.03 eV (1.9%), where the percentages are of those energies' mean size.", "method": "Plane-wave PAW DFT in our DFT code. rev-vdW-DF2 made the structures and vibrations, from starts that learned potentials proposed, and r²SCAN+rVV10, optB88-vdW and RPBE are single points on those structures. optB88-vdW is close kin to rev-vdW-DF2, so their agreement shows little, and RPBE has no dispersion, so it binds large fragments too weakly. A star marks what is adsorbed. Each fragment is alone in its cell on a clean face, where a film that grows is crowded and rough. Energies are electronic, with no zero-point energy unless they say so. The slab is Al48Ni36, with its lowest 48 atoms held, in a cell of 1.00 nm² by 25 Å, with a dipole correction. Its k-mesh is 2×2 shifted for structures and 3×3 shifted for energies, which are extrapolated from a Gaussian smearing of 0.2 eV. Each energy had a search for lower electronic states. rev-vdW-DF2's also tested for a magnet, and the other methods have spin only where it found one. Wavenumbers are with the slab held still, so by the reduced mass the stretch of a bond to one of its atoms is too low, by up to about half where that atom is much the lighter. Reactants and products are each at their lowest found, and apart, from runs that aren't among those timed here. Free molecules and solids were relaxed in rev-vdW-DF2 too, in cells and meshes of their own, and each method has one cutoff for them and the slab. Atoms count as bonded within 1.22 times the sum of their covalent radii plus 0.1 Å, and hollows of different stacking aren't told apart.", "search": "The learned potential PET-MAD began 18 scans and 40 guesses with the bonds half made, and refined the lowest, which it also tried at 24 other places. Another learned potential climbed from 32 copies of the lowest tops. DFT tried 4 of the lowest paths, and a lower one may exist. Moves between sites and conformers are taken to be faster than the step. One calculator jumped between all these structures, which is the likely cause of any warning on its trajectory's energy.", "known_errors": ["Against 15 barriers of small molecules on Ru, Rh, Ir and NiAl, derived from measurements (three are those of functionals that match molecular beams, one of them RPBE), the mean absolute error was 0.41 eV (46% of the mean size) in rev-vdW-DF2, 0.50 (55%) in r²SCAN+rVV10, 0.35 (39%) in optB88-vdW and 0.16 (18%) in RPBE. On average rev-vdW-DF2 put the 7 from the gas 0.56 eV (77%) too low, the 5 splittings on the surface 0.29 eV (31%) too low and the 3 recombinations 0.28 eV (22%) too high. In rev-vdW-DF2, 29 differences between them of over 0.2 eV (0.87 on average) were 58% off, and 86% had the right sign. So rev-vdW-DF2 missed our pass mark (0.2 eV and 25%, with differences under 50% off and 85% right in sign). RPBE met it. Trends between faces are barely tested. No measured case had a halogen, a precursor or a large ligand, or was on Mo or a silicide.", "A random 162 steps were searched again on PET-MAD alone, about three times as hard and from another seed. In rev-vdW-DF2 its top was over 0.1 eV lower (about 14% of a typical barrier) in 24, and that much higher in 11. Only 10 of the lower ones were converged saddles that lead to the products, and those were at most 0.5 eV lower.", "As a test of the program alone, VASP made r²SCAN+rVV10 single points on the same structures for 1099 steps of smaller fragments without spin. Its barriers differed from our DFT code's by a mean 0.004 eV (0.6% of their mean size), and by at most 0.03."], "outcome": "The top is a saddle that was converged on DFT's forces, with a negative curvature along its mode. DFT relaxations from its two sides gave the structures before and after it. Those could stop at 0.05 eV/Å, so either may be a shelf and no true minimum.", "top_above_the_reactants_eV": {"rev-vdW-DF2": 1.34, "r²SCAN+rVV10": 1.32, "optB88-vdW": 1.33, "RPBE": 1.45, "range": "0.13 eV, 10% of their mean size (0.02 eV without RPBE)"}, "top_above_the_free_molecule_eV": {"rev-vdW-DF2": -3.21, "r²SCAN+rVV10": -3.53, "optB88-vdW": -3.22, "RPBE": -1.9, "range": "1.63 eV, 55% of their mean size (0.32 eV without RPBE)", "signs": "agree"}, "reaction_energy_eV": {"rev-vdW-DF2": 0.42, "r²SCAN+rVV10": 0.37, "optB88-vdW": 0.39, "RPBE": 0.55, "range": "0.18 eV, 42% of their mean size (0.05 eV without RPBE)", "signs": "agree"}, "rates": {"about": "By transition-state theory, at kT/h over the highest in free energy of the top and the two sides, with no tunnelling, diffusion or count of equivalent paths. Where two fragments meet, a constant is per site, and is to be multiplied by both coverages. The adsorbate's atoms vibrate harmonically on a rigid slab, with imaginary modes and those under 50 cm⁻¹ raised to that, which understates the entropy of what is loosely bound.", "°C": [200, 300, 400], "forward": {"rev-vdW-DF2_zero_point_change_to_the_top_eV": -0.17, "rev-vdW-DF2_prefactor_over_the_top_at_300_°C_per_s": "1.6e+13", "log10_rate_constant_per_s": {"rev-vdW-DF2": [0.6, 2.9, 4.5], "r²SCAN+rVV10": [0.9, 3.1, 4.7], "optB88-vdW": [0.7, 3.0, 4.5], "RPBE": [-0.6, 1.9, 3.7], "range": [1.5, 1.2, 1.0], "range_without_RPBE": [0.3, 0.2, 0.2]}}, "backward": {"rev-vdW-DF2_zero_point_change_to_the_top_eV": -0.06, "rev-vdW-DF2_prefactor_over_the_top_at_300_°C_per_s": "1.2e+13", "log10_rate_constant_per_s": {"rev-vdW-DF2": [3.8, 5.5, 6.7], "r²SCAN+rVV10": [3.6, 5.3, 6.5], "optB88-vdW": [3.6, 5.3, 6.5], "RPBE": [4.1, 5.7, 6.8], "range": [0.5, 0.4, 0.3], "range_without_RPBE": [0.2, 0.2, 0.2]}}, "from_the_gas": {"about": "Of an ideal gas that is trapped at every collision, and then either leaves or takes this step, on 15 sites a nm².", "collisions_per_site_and_s_at_10_Pa": [10000.0, 9200.0, 8500.0], "log10_chance_per_collision": {"rev-vdW-DF2": [0.0, 0.0, 0.0], "r²SCAN+rVV10": [0.0, 0.0, 0.0], "optB88-vdW": [0.0, 0.0, 0.0], "RPBE": [0.0, 0.0, 0.0], "range": [0.0, 0.0, 0.0], "range_without_RPBE": [0.0, 0.0, 0.0]}}}, "in_rev-vdW-DF2": {"apart": {"CH2CCHCCH*": "C to 2 Al (×3); C to 1 Al (×2)", "CH2CCHCC*": "C to 2 Al (×3); C to 1 Al (×2)", "H*": "H to 1 Al"}, "along_the_path": {"before": {"eV_against_the_top_on_the_structures_mesh": -1.34, "parting_C1–H2_Å": 1.1, "bonded": "C to 2 Al (×3); C to 1 Al (×2)"}, "top": {"eV_against_the_top_on_the_structures_mesh": 0.0, "parting_C1–H2_Å": 1.67, "bonded": "C to 2 Al (×2); H to 1 Al; C to 1 Al (×3)"}, "after": {"eV_against_the_top_on_the_structures_mesh": -0.57, "parting_C1–H2_Å": 3.01, "bonded": "C to 2 Al (×2); H to 1 Al; C to 1 Al (×3)"}}, "at_the_top": {"bonds_to_the_slab_Å": {"C1–Al(s)": [2.01, 2.39], "H2–Al(s)": [1.72], "C3–Al(s)": [2.07], "C4–Al(s)": [2.09], "C6–Al(s)": [2.05, 2.55], "C7–Al(s)": [2.2]}, "own_bonds_Å": {"C1–C3": 1.32, "C3–C4": 1.46, "C4–H5": 1.11, "C4–C6": 1.5, "C6–C7": 1.4, "C7–H8": 1.1, "C7–H9": 1.1}, "bader_charge_e": -3.24, "bader_charges_e": {"C1": -0.75, "H2": -0.5, "C3": -0.58, "C4": -0.46, "H5": 0.06, "C6": -0.63, "C7": -0.44, "H8": 0.03, "H9": 0.04}, "work_function_eV": {"clean": 4.22, "with_it": 4.21}, "largest_move_of_a_slab_atom_Å": 0.2, "wavenumbers_cm-1": "796i 171 190 207 272 285 336 371 450 476 527 615 654 699 749 819 880 975 1076 1187 1281 1315 1426 1590 2922 2958 3042", "structure_Å": "C1 0.00 0.00 1.46; H2 -0.10 -1.66 1.60; C3 -1.18 0.54 1.67; C4 -2.58 0.14 1.78; H5 -2.81 -0.65 2.52; C6 -3.67 1.16 1.66; C7 -3.49 2.46 2.14; H8 -4.38 3.10 2.26; H9 -2.63 2.71 2.77; Al(s) -0.88 1.59 -0.09; Al(s) 1.44 0.01 0.05; Al(s) -0.16 -2.44 0.07; Al(s) -2.57 -0.80 -0.09; Al(s) -4.95 0.77 0.10; Al(s) -3.30 3.10 0.04"}}, "notes": ["No barrier was sought between the gas and its adsorbed state."], "run_times": ["a search for a fragment's poses with the learned potential PET-MAD (93 atoms): 540 s on 16 vCPUs (AMD EPYC).", "a search for a step's saddles with the learned potential PET-MAD (93 atoms): 543 s on 16 vCPUs (Intel Xeon).", "rev-vdW-DF2 search for a saddle and its ends in our DFT code, with the learned potential PET-MAD choosing the steps, 2 runs (93 atoms): 670 to 767 s each on 16 vCPUs (AMD EPYC, Intel Xeon).", "rev-vdW-DF2 relaxation of a slab in our DFT code (84 atoms): 53 s on 16 vCPUs (Intel Xeon).", "rev-vdW-DF2 single point on a slab in our DFT code, with a search for lower electronic states, 3 runs (84 to 93 atoms): 25 to 516 s each on 16 vCPUs (AMD EPYC, Intel Xeon).", "r²SCAN+rVV10 single point on a slab in our DFT code, with a search for lower electronic states, 2 runs (84 to 93 atoms): 214 to 228 s each on 16 vCPUs (Intel Xeon).", "optB88-vdW single point on a slab in our DFT code, with a search for lower electronic states, 2 runs (84 to 93 atoms): 37 to 38 s each on 16 vCPUs (AMD EPYC).", "RPBE single point on a slab in our DFT code, with a search for lower electronic states, 2 runs (84 to 93 atoms): 42 to 58 s each on 16 vCPUs (AMD EPYC, Intel Xeon).", "searches for saddles and their ends with a learned potential, and not DFT (93 atoms): 15 s on one shared H100.", "rev-vdW-DF2 force constants of an adsorbate by finite differences in our DFT code, 2 runs (93 atoms): 235 to 1,323 s each on 16 vCPUs (AMD EPYC, Intel Xeon)."]}